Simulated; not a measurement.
{"formula": "SnF4", "space_group": "Cmmm", "property": "band gap under pressure", "method": {"name": "r²SCAN+rVV10, from cells of slightly less and more volume with the shape and atoms relaxed, at 0 K", "program": "dft", "known_error": "In our tests of r²SCAN on nine mostly stiff crystals without moments, the gap's dE/d ln V was on average 1.0 eV from the measured one and its dE/dP 7 meV per GPa, though a soft crystal's error per GPa can be many times that."}, "notes": ["Its molecules, chains or layers are only weakly bound to one another, so the modulus, and any slope per GPa, is rough.", "The slopes leave out spin–orbit coupling, which can change them.", "The remaining notes are on the crystal's structure and ground state.", "The gap of a halide in r²SCAN+rVV10 is typically 25 to 35% too narrow, by our tests."], "structure": {"cell": {"a": 5.525, "b": 6.893, "c": 3.312}, "sites": [["Sn", "2a", 0, 0, 0], ["F", "4h", 0.2223, 0, 0.5], ["F", "4i", 0, 0.2752, 0]], "relaxed_in": "r²SCAN+rVV10", "starting_structure": "a calculated one from the Open Quantum Materials Database"}, "values": {"gap_slope_with_pressure_meV_per_GPa": -48.8, "gap_slope_with_log_volume_eV": 1.34, "least_direct_gap_slope_with_log_volume_eV": 2.15, "hydrostatic_bulk_modulus_GPa": 27.6}, "ground_state": {"method": "r²SCAN+rVV10", "program": "dft", "energy_above_hull_meV_per_atom": 70, "band_gap_eV": 4.27, "band_gap_with_spin_orbit_eV": 4.28, "magnetic_order": "none"}, "notes_on_the_results": {"notes": ["With 2% less and more volume (steps of 0.02 in ln V), and the shape and atoms relaxed, the pressure changes by +0.60 and −0.50 GPa, which is a bulk modulus of 27.6 GPa. Each 1% of volume changes a by 0.55%, b by 0.48% and c by −0.03%.", "The r²SCAN+rVV10 gap changes by −24 meV when squeezed and by +29 meV when stretched, so dE/d ln V is 1.34 eV and dE/dP is −48.8 meV per GPa.", "The least direct gap changes by −40 meV when squeezed and by +46 meV when stretched, so its dE/d ln V is 2.15 eV and its dE/dP is −78.0 meV per GPa.", "The remaining notes are on the crystal's structure and ground state.", "The crystal lies 70 meV per atom above another structure of this formula, a measured one (COD 1528582) in space group I4/mmm."]}, "run_times": {"this_property": ["r²SCAN+rVV10 relaxation in a fixed cell, 5 runs (5 atoms, 588 k-points): from 4 s (1 step) to 8 s (4 steps) on 16 vCPUs, summing to 28 s.", "r²SCAN+rVV10 relaxation in a fixed cell (5 atoms, 588 k-points, 2 steps): 12 s on 4 vCPUs (Intel Xeon).", "r²SCAN+rVV10 single point with band energies, 3 runs (5 atoms, bands at 71 k-points): from 7 s (180 k-points) to 20 s (128 k-points) on 4 vCPUs (Intel Xeon), summing to 34 s.", "Together these used 11 vCPU-minutes."]}}